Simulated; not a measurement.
{"guest": "O", "face": "TaSi₂(10-12)", "about": "O on the face and between the atoms under it. That bears on whether it gathers at the face of a growing film of TaSi2, or is buried in it. The face was cut from the crystal with a = 4.80, c = 6.59 Å, with Si outermost.", "coverage": "1 O atom in the cell, or 1.0 on each nm²", "method": "Plane-wave PAW DFT in VASP 6.6.1, with its usual datasets at 450 eV. rev-vdW-DF2 made the structures, from the proposals of the learned potential PET-MAD. RPBE, BEEF-vdW and r²SCAN+rVV10 are single points on those, with all lengths scaled to each one's own lattice. The face is an ideal one, in a small cell with no other defect, and energies are electronic unless they say otherwise. The slab is Ta24Si52, 10.2 Å thick with its lowest 24 atoms held, in a cell of 1.02 nm² by 23.9 Å. Its k-mesh is 2×2 shifted for structures and 4×3 shifted for energies, which are extrapolated from a Gaussian smearing of 0.2 eV, and have a dipole correction. The slab's runs have no spin, and each state was tested for a magnet from one start in rev-vdW-DF2. As the clean slab relaxed, an atom moved by 0.37 Å from the ideal cut. Against rev-vdW-DF2's, lengths are +0.6% in RPBE, +0.0% in BEEF-vdW, -0.5% in r²SCAN+rVV10. A depth is measured from the surface that a ball of radius 4 Å traces as it rolls over the film's nuclei. An atom is on the face where that is negative, shallow down to 2.15 Å, and deep from there to 4.3 Å.", "search": "PET-MAD relaxed 224 starts of the atom, on the face and under it, and found 81 minima that leave the other atoms on their sites. DFT relaxed the lowest few of each zone, and also started in up to three shallow holes where PET-MAD has no minimum. A zone's state is the lowest that ended there. Any structure in which whole planes of the film had slid was set aside, even if lower, since these values are for the unfaulted film. PET-MAD then tried 96 bands between near minima, and 48 pushes of the atom. A top is the highest saddle that DFT converged on the lowest route that was found between two states, and was followed down on both sides. A route may begin at any site on the face whose depth is less than −0.8 Å, since moves along the face are taken to be easier. A lower state or route may exist, and a hop this near the face needn't have the bulk's barrier. Last, as a test, each buried state with a film atom over 0.6 Å off its clean site was shaken at random, by about 0.08 Å an atom, and relaxed again. One such shake can miss an unstable state.", "known_errors": ["Our check against measurements, mostly quoted ones, had only lone atoms in pure metals, with no halogen and only two on a lattice site. It added the interstitials' zero-point energies. For the deepest H's energy against the enthalpy of solution in the bulk, in 14 cases (H), rev-vdW-DF2 was off by a mean 0.11 eV (24% of their mean size), and by 21% in the changes between them, which met our mark. The first figure is 42% in RPBE, 52% in BEEF-vdW and 23% in r²SCAN+rVV10. For the face's state against the deepest, beside the enthalpy of segregation, in 15 cases (C, S, Si and H), rev-vdW-DF2 was off by a mean 0.29 eV (23% of their mean size), and by 56% in the changes between them, which missed our mark. The first figure is 25% in RPBE, 25% in BEEF-vdW and 30% in r²SCAN+rVV10. Those on a lattice site were off by 0.70 eV (50%) and 0.75 eV (79%), against measurements that we had marked beforehand as weak.", "For the barriers against measured ones, most of which are of diffusion in the bulk and were set beside the inner hop's, in 15 cases (C, H, N and O), rev-vdW-DF2 was off by a mean 0.24 eV (18% of their mean size), and by 34% in the changes between them, which missed our mark. The first figure is 17% in RPBE, 19% in BEEF-vdW and 19% in r²SCAN+rVV10.", "In random samples, the differences between a case's states and tops moved by a mean 0.01 eV (1% of their mean size) and at most 0.10 eV, in 174 cases, with two more k-points each way in rev-vdW-DF2. Lone atoms' formation energies then moved by a mean 0.01 eV (1% of their mean size) and at most 0.14 eV, in 171 cases. The Bader charges' grid wasn't tested.", "Our DFT code, a second code with its own datasets, differed on the energies between states and tops by a mean 0.02 eV (1% of their mean size) and at most 0.14 eV, in 122 cases, and in r²SCAN+rVV10 by a mean 0.02 eV (1% of their mean size) and at most 0.15 eV, in 122 cases. It didn't repeat the formation energies.", "On lattice sites, a larger slab moved those differences in rev-vdW-DF2 by a mean 0.11 eV (13% of their mean size) and at most 0.53 eV, in 18 cases, and the formation energies by a mean 0.09 eV (5% of their mean size) and at most 0.59 eV, in 20 cases.", "Between the atoms, a larger slab moved those differences in rev-vdW-DF2 by a mean 0.08 eV (4% of their mean size) and at most 0.37 eV, in 9 cases, and the formation energies by a mean 0.05 eV (4% of their mean size) and at most 0.20 eV, in 9 cases.", "With three times the starts, on the same potential, 1 of 119 states and 1 of 15 tops were new or over 0.05 eV lower."], "states": {"on the face": {"formation_energy_eV": {"from": "H2O less H2, in the gas", "rev-vdW-DF2": -1.56, "RPBE": -1.08, "BEEF-vdW": -1.4, "r²SCAN+rVV10": -1.59, "range": "0.51 eV, 36% of their mean size", "signs": "agree"}, "in_rev-vdW-DF2": {"depth_Å": -0.99, "height_over_the_clean_face's_outermost_atoms_Å": -0.1, "nearest_neighbours_Å": {"Si": [1.74], "Ta": [2.11, 2.21]}, "bader_charge_e": -1.38, "largest_move_of_a_film_atom_Å": 0.74, "strain_energy_of_the_film_without_its_guests_on_the_structures_mesh_eV": 0.48, "wavenumbers_cm-1": "307 371 525", "it_and_its_neighbours_Å": "O 0.00 0.00 -0.10; Si 1.74 -0.13 -0.14; Ta -1.26 1.32 -1.17; Ta -0.11 -1.65 -1.57"}}, "shallow": {"formation_energy_eV": {"from": "H2O less H2, in the gas", "rev-vdW-DF2": 0.78, "RPBE": 1.42, "BEEF-vdW": 1.14, "r²SCAN+rVV10": 0.98, "range": "0.64 eV, 59% of their mean size", "signs": "agree"}, "energy_over_that_on_the_face_eV": {"rev-vdW-DF2": 2.34, "RPBE": 2.5, "BEEF-vdW": 2.54, "r²SCAN+rVV10": 2.57, "range": "0.23 eV, 9% of their mean size", "signs": "agree"}, "in_rev-vdW-DF2": {"depth_Å": 1.59, "height_over_the_clean_face's_outermost_atoms_Å": -2.17, "nearest_neighbours_Å": {"Si": [1.71], "Ta": [2.12, 2.18]}, "bader_charge_e": -1.41, "largest_move_of_a_film_atom_Å": 0.95, "strain_energy_of_the_film_without_its_guests_on_the_structures_mesh_eV": 1.4, "wavenumbers_cm-1": "279 377 652", "it_and_its_neighbours_Å": "O 0.00 0.00 -2.17; Si -0.03 -0.12 -0.46; Ta -0.01 1.81 -3.29; Ta -1.16 -1.08 -3.67"}}, "deep": {"formation_energy_eV": {"from": "H2O less H2, in the gas", "rev-vdW-DF2": 1.5, "RPBE": 2.11, "BEEF-vdW": 1.85, "r²SCAN+rVV10": 1.71, "range": "0.61 eV, 34% of their mean size", "signs": "agree"}, "energy_over_that_on_the_face_eV": {"rev-vdW-DF2": 3.06, "RPBE": 3.2, "BEEF-vdW": 3.25, "r²SCAN+rVV10": 3.3, "range": "0.24 eV, 7% of their mean size", "signs": "agree"}, "in_rev-vdW-DF2": {"depth_Å": 2.68, "height_over_the_clean_face's_outermost_atoms_Å": -3.06, "nearest_neighbours_Å": {"Si": [1.7], "Ta": [2.02, 2.09]}, "bader_charge_e": -1.44, "largest_move_of_a_film_atom_Å": 0.74, "strain_energy_of_the_film_without_its_guests_on_the_structures_mesh_eV": 1.53, "wavenumbers_cm-1": "268 498 683", "it_and_its_neighbours_Å": "O 0.00 0.00 -3.06; Si -1.16 0.20 -1.84; Ta 0.60 -1.81 -3.74; Ta 1.70 1.19 -3.29"}}}, "barriers": {"rates": "By transition-state theory for one atom, at kT/h over the highest in free energy of the top and the two states, with no tunnelling or count of equivalent paths. Only that atom vibrates, harmonically and as in rev-vdW-DF2, with modes under 50 cm⁻¹ raised to that. At a top it has the two modes across its own motion.", "°C": [200, 300, 400], "from the face to the shallow state": {"route": "PET-MAD's route has 3 saddles, of which DFT tried the highest 3. DFT tried the tops of 3 routes.", "inward": {"barrier_eV": {"rev-vdW-DF2": 3.13, "RPBE": 3.24, "BEEF-vdW": 3.31, "r²SCAN+rVV10": 3.35, "range": "0.22 eV, 7% of their mean size"}, "rev-vdW-DF2_zero_point_change_to_the_top_eV": -0.01, "rev-vdW-DF2_prefactor_at_300_°C_per_s": "5.8e+12", "log10_rate_constant_per_s": {"rev-vdW-DF2": [-20.5, -14.7, -10.6], "RPBE": [-21.7, -15.6, -11.4], "BEEF-vdW": [-22.4, -16.2, -11.9], "r²SCAN+rVV10": [-22.8, -16.6, -12.2], "range": [2.3, 1.9, 1.6]}}, "outward": {"barrier_eV": {"rev-vdW-DF2": 0.79, "RPBE": 0.74, "BEEF-vdW": 0.76, "r²SCAN+rVV10": 0.77, "range": "0.05 eV, 7% of their mean size"}, "rev-vdW-DF2_zero_point_change_to_the_top_eV": -0.02, "rev-vdW-DF2_prefactor_at_300_°C_per_s": "6.1e+12", "log10_rate_constant_per_s": {"rev-vdW-DF2": [4.5, 6.0, 7.0], "RPBE": [5.1, 6.4, 7.4], "BEEF-vdW": [4.8, 6.2, 7.2], "r²SCAN+rVV10": [4.7, 6.1, 7.1], "range": [0.6, 0.4, 0.4]}}, "top_in_rev-vdW-DF2": {"depth_Å": 0.92, "height_over_the_clean_face's_outermost_atoms_Å": -1.77, "nearest_neighbours_Å": {"Si": [1.68, 1.88], "Ta": [2.05]}, "bader_charge_e": -1.57, "largest_move_of_a_film_atom_Å": 0.93, "strain_energy_of_the_film_without_its_guests_on_the_structures_mesh_eV": 1.72, "wavenumbers_cm-1": "362 674", "it_and_its_neighbours_Å": "O 0.00 0.00 -1.77; Si -0.49 -1.04 -0.54; Si 1.81 0.06 -2.29; Ta -0.54 1.20 -3.34"}, "minima_on_its_two_sides_in_rev-vdW-DF2": {"outer": {"is": "shallow", "depth_Å": 0.53, "eV_against_the_top_on_the_structures_mesh": -0.57}, "inner": {"is": "shallow", "depth_Å": 1.59, "eV_against_the_top_on_the_structures_mesh": -0.78}}}, "from the shallow state to the deep state": {"route": "PET-MAD's route has 1 saddle.", "inward": {"barrier_eV": {"rev-vdW-DF2": 0.79, "RPBE": 0.76, "BEEF-vdW": 0.8, "r²SCAN+rVV10": 0.8, "range": "0.04 eV, 5% of their mean size"}, "rev-vdW-DF2_zero_point_change_to_the_top_eV": -0.01, "rev-vdW-DF2_prefactor_at_300_°C_per_s": "4.9e+12", "log10_rate_constant_per_s": {"rev-vdW-DF2": [4.3, 5.8, 6.8], "RPBE": [4.6, 6.1, 7.1], "BEEF-vdW": [4.2, 5.7, 6.7], "r²SCAN+rVV10": [4.2, 5.7, 6.8], "range": [0.4, 0.4, 0.4]}}, "outward": {"barrier_eV": {"rev-vdW-DF2": 0.08, "RPBE": 0.07, "BEEF-vdW": 0.09, "r²SCAN+rVV10": 0.07, "range": "0.02 eV, of values near zero"}, "rev-vdW-DF2_zero_point_change_to_the_top_eV": -0.01, "rev-vdW-DF2_prefactor_at_300_°C_per_s": "5.7e+12", "log10_rate_constant_per_s": {"rev-vdW-DF2": [12.1, 12.2, 12.3], "RPBE": [12.2, 12.3, 12.4], "BEEF-vdW": [11.9, 12.1, 12.2], "r²SCAN+rVV10": [12.2, 12.3, 12.4], "range": [0.3, 0.2, 0.2]}}, "top_in_rev-vdW-DF2": {"depth_Å": 2.43, "height_over_the_clean_face's_outermost_atoms_Å": -2.85, "nearest_neighbours_Å": {"Si": [1.7], "Ta": [2.01, 2.04]}, "bader_charge_e": -1.43, "largest_move_of_a_film_atom_Å": 0.65, "strain_energy_of_the_film_without_its_guests_on_the_structures_mesh_eV": 1.69, "wavenumbers_cm-1": "540 669", "it_and_its_neighbours_Å": "O 0.00 0.00 -2.85; Si -1.41 0.26 -1.93; Ta 0.28 -1.73 -3.82; Ta 1.45 1.35 -3.32"}, "minima_on_its_two_sides_in_rev-vdW-DF2": {"outer": {"is": "shallow", "depth_Å": 1.6, "eV_against_the_top_on_the_structures_mesh": -0.76}, "inner": {"is": "deep", "depth_Å": 2.68, "eV_against_the_top_on_the_structures_mesh": -0.08}}}}, "doubts": ["Some of these results are doubtful; see the notes after them."], "notes_on_the_results": {"doubts": ["The top before the shallow state may be too high, as another route couldn't be settled in DFT. Its proposed saddle didn't converge."]}, "run_times": ["rev-vdW-DF2 single points on a crystal at several volumes in VASP (9 atoms): 716 s on 16 vCPUs (AMD EPYC).", "RPBE single points on a crystal at several volumes in VASP (9 atoms): 119 s on 16 vCPUs (AMD EPYC).", "BEEF-vdW single points on a crystal at several volumes in VASP (9 atoms): 758 s on 16 vCPUs (AMD EPYC).", "r²SCAN+rVV10 single points on a crystal at several volumes in VASP (9 atoms): 454 s on 16 vCPUs (AMD EPYC).", "a search with the learned potential PET-MAD, 6 runs (76 to 77 atoms): 21 to 9,115 s each on 16 vCPUs (AMD EPYC, Intel Xeon).", "rev-vdW-DF2 relaxation of a slab in VASP, with the learned potential PET-MAD choosing the steps, 18 runs (76 to 77 atoms): 252 to 2,492 s each on 16 vCPUs (AMD EPYC, Intel Xeon).", "rev-vdW-DF2 single point on a slab in VASP, with Bader's charges by critic2, 7 runs (76 to 77 atoms): 532 to 718 s each on 16 vCPUs (AMD EPYC).", "RPBE, BEEF-vdW and r²SCAN+rVV10 single points on a slab in VASP, 6 runs (76 to 77 atoms): 1,756 to 6,722 s each on 16 vCPUs (AMD EPYC, Intel Xeon).", "rev-vdW-DF2 test for spin in VASP (76 atoms): 762 s on 16 vCPUs (Intel Xeon).", "rev-vdW-DF2 test for spin, force constants of a guest, and single point without it in VASP, 5 runs (77 atoms): 983 to 3,719 s each on 16 vCPUs (AMD EPYC, Intel Xeon).", "rev-vdW-DF2 search for a saddle in VASP, with the learned potential PET-MAD choosing the steps, 6 runs (77 atoms): 749 to 1,465 s each on 16 vCPUs (AMD EPYC, Intel Xeon).", "rev-vdW-DF2 band between two minima in VASP, with the learned potential PET-MAD choosing the steps (77 atoms): 4,564 s on 32 vCPUs (AMD EPYC).", "rev-vdW-DF2 relaxations from a saddle's two sides in VASP, with the learned potential PET-MAD choosing the steps, 2 runs (77 atoms): 1,974 to 1,981 s each on 16 vCPUs (AMD EPYC).", "rev-vdW-DF2 relaxation of a molecule, and its single points in four functionals, in VASP, 2 runs (2 to 3 atoms): 132 to 209 s each on 16 vCPUs (AMD EPYC)."]}